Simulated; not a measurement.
{"formula": "Cs2CuF5", "space_group": "P4/mmm", "property": "orbital make-up of the electronic states", "method": {"name": "r²SCAN, with Löwdin's projections of the states", "program": "our DFT code", "known_error": "In our tests on 61 crystals, our DFT code and VASP agreed within 0.05 eV on a centre and 1 point on a share nine times in ten, but another choice of orbitals often changes a share by 10 to 60% of itself, and typically moves a centre by 0.1 eV, or by 0.3 for an early metal's d and 0.7 for a metal's p."}, "notes": ["Our DFT code projects the states on free atoms' orbitals, made orthogonal by Löwdin's method, and our own script averages over energy, so counts and shares are approximate.", "A shell's centre is the mean energy of the middle 80% of its filled states, over all its element's atoms, and its marks are the means around their 10% and 90% points. Its count includes its share of the bonds, so a formally empty shell has one too.", "What a shell has below the lowest energy that is counted, as in the 2s bands of N, O and F, is left out, so its count can be short.", "Energies are from the valence-band top, and states are counted down to −12 eV, or −17 for Cs 5p. A shell may have gaps between its marks, so its centre is a mean and needn't be a level. Weight in a distant band can pull a mark far out, and the centre too.", "The shares of the highest filled and the lowest empty state are means over any states that are degenerate with them. Those within 0.3 eV can differ, since a flatter band nearby can outweigh that state.", "The rest of the states lies in shells that aren't named, such as most elements' outer s, or in no orbital, as between the atoms. Most metals' empty p shells aren't projected on, so their neighbours' counts and shares take in part of that weight.", "The empty d shell of Cs isn't projected on, so the other atoms' shares take in part of that weight.", "These states are calculated without spin–orbit coupling, which would split Cs 5p.", "The remaining notes are on the crystal's structure and ground state.", "r²SCAN can choose the wrong magnetic order, or give one to a crystal that really has none."], "caution": "The crystal's structure or ground state is in some doubt; see the notes after the results.", "structure": {"cell": {"a": 6.574, "c": 3.917}, "sites": [["Cs", "2e", 0, 0.5, 0.5], ["Cu", "1a", 0, 0, 0], ["F", "1b", 0, 0, 0.5], ["F", "4j", 0.202, 0.202, 0]], "relaxed_in": "r²SCAN", "starting_structure": "a calculated one from the Alexandria database"}, "values": {"filled_shells": {"Cs 5p": {"electrons_per_atom": 6.0, "centre_eV": -4.96, "lower_mark_eV": -5.5, "upper_mark_eV": -3.5}, "Cu 3d": {"electrons_per_atom": 8.7, "centre_eV": -3.35, "lower_mark_eV": -5.5, "upper_mark_eV": -0.9}, "F 2p": {"electrons_per_atom": 5.7, "centre_eV": -1.83, "lower_mark_eV": -4.5, "upper_mark_eV": -0.7}}, "shares_within_0.3_eV_of_the_valence_band_top_percent": {"F 2p": 70, "Cu 3d": 28, "the rest": 2}, "shares_within_0.3_eV_of_the_conduction_band_bottom_percent": {"Cu 3d": 59, "F 2p": 38, "the rest": 3}, "shares_of_the_highest_filled_state_percent": {"F 2p": 70, "Cu 3d": 27, "the rest": 2}, "shares_of_the_lowest_empty_state_percent": {"Cu 3d": 62, "F 2p": 35, "the rest": 4}}, "ground_state": {"method": "r²SCAN", "program": "our DFT code", "energy_above_hull_meV_per_atom": 0, "magnetic_order": "antiferromagnetic"}, "notes_on_the_results": {"notes": ["The highest energy at which Cs 5p holds most of the states is −4.39 eV, with no empty range between that and the next filled states.", "The remaining notes are on the crystal's structure and ground state.", "Without a U, the gap in r²SCAN of a compound with moments on an open d shell can be several times too narrow."]}, "run_times": {"this_property": ["Our DFT code, r²SCAN single point with density of states (16 atoms, 5×5×5 k-mesh, 10×10×10 k-mesh for the density of states, spin-polarised): 43 s on 16 vCPUs (Intel Xeon)."]}}